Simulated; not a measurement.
{"formula": "SrZn(OH)4·H2O", "space_group": "P-1", "property": "Seebeck coefficient against doping and temperature", "of": {"carriers": "electrons"}, "method": {"name": "Boltzmann equation at a constant relaxation time, on HSE06's bands with spin–orbit coupling, as our own script fitted them to its levels and r²SCAN's", "program": "The DFT code and BoltzTraP2 26.3.1", "known_error": "In our only tests with gaps over 1 eV in r²SCAN, on three oxides and TiCoSb, whose gaps reach 2.2 eV, it fell short of all 14 measured coefficients, typically by a third."}, "notes": ["BoltzTraP2 interpolated the bands from 274 k-points that symmetry leaves distinct, and misses further points near the edges by about 1 meV.", "Each mass is that of one parabolic band with as many electrons and the same conductivity or Seebeck coefficient.", "The values without an axis are for grains of all orientations side by side. In so low a symmetry the axes are the conductivity's principal ones, which are found anew at each doping and temperature.", "While one sign of carrier conducts, the coefficient depends on how the relaxation time changes with energy, and not on its length. The second set of values has scattering in proportion to the density of states, which in doped crystals missed measurements by more, nearly always falling short, and sometimes had the wrong sign.", "The highest power factor is sought among the dopings of 10¹⁷ to 10²¹ per cm³ that give the coefficient the carriers' own sign, and leave the Fermi level within 0.5 eV of the gap.", "Doping only moves the Fermi level in the static crystal's bands, which is crude at 10²¹ per cm³. Phonon drag and polarons are left out, and whether the crystal can be so doped or so heated isn't calculated.", "The remaining notes are on the crystal's structure and ground state.", "The gap in r²SCAN is typically 20 to 30% too narrow, by our tests."], "caution": "Some of these results are doubtful; see the notes after them.", "values": {"net_doping_per_cm3": [1e+18, 1e+19, 1e+20, 1e+21], "seebeck_coefficient_microvolt_per_K": {"300 K": [-395, -205, -65, null], "600 K": [-485, -290, -118, null], "900 K": [-539, -342, -159, null]}, "seebeck_coefficient_with_scattering_by_density_of_states_microvolt_per_K": {"300 K": [-346, -163, -42, null], "600 K": [-437, -244, -83, null], "900 K": [-490, -294, -118, null]}, "seebeck_coefficient_by_axis_microvolt_per_K": {"best conducting": {"300 K": [-395, -205, -65, null], "600 K": [-485, -290, -118, null], "900 K": [-539, -342, -159, null]}, "second": {"300 K": [-395, -205, -64, null], "600 K": [-485, -290, -118, null], "900 K": [-539, -342, -159, null]}, "third": {"300 K": [-395, -205, -65, null], "600 K": [-486, -290, -118, null], "900 K": [-539, -342, -159, null]}}, "conductivity_over_relaxation_time_1e18_per_ohm_m_s": {"300 K": [0.06, 0.59, 5.7, null], "600 K": [0.058, 0.58, 5.6, null], "900 K": [0.057, 0.57, 5.5, null]}, "conductivity_over_relaxation_time_by_axis_1e18_per_ohm_m_s": {"best conducting": {"300 K": [0.061, 0.61, 5.9, null], "600 K": [0.06, 0.6, 5.8, null], "900 K": [0.058, 0.58, 5.7, null]}, "second": {"300 K": [0.059, 0.59, 5.7, null], "600 K": [0.058, 0.58, 5.6, null], "900 K": [0.056, 0.56, 5.5, null]}, "third": {"300 K": [0.059, 0.58, 5.6, null], "600 K": [0.057, 0.57, 5.5, null], "900 K": [0.056, 0.56, 5.5, null]}}, "fermi_level_above_the_conduction_band_bottom_eV": {"300 K": [-0.05, 0.02, 0.16, null], "600 K": [-0.16, -0.04, 0.15, null], "900 K": [-0.29, -0.11, 0.12, null]}, "conductivity_mass_in_electron_masses": {"300 K": [0.47, 0.48, 0.49, null], "600 K": [0.48, 0.49, 0.5, null], "900 K": [0.5, 0.5, 0.51, null]}, "seebeck_mass_in_electron_masses": {"300 K": [0.47, 0.47, 0.47, null], "600 K": [0.47, 0.47, 0.48, null], "900 K": [0.47, 0.47, 0.48, null]}, "highest_power_factor_over_relaxation_time_1e10_W_per_m_K2_s": {"300 K": 2.8, "600 K": 7.9, "900 K": 14}, "doping_at_that_power_factor_per_cm3": {"300 K": 3e+19, "600 K": 8e+19, "900 K": 1e+20}, "seebeck_coefficient_at_that_power_factor_microvolt_per_K": {"300 K": -131, "600 K": -130, "900 K": -136}, "gap_of_these_bands_eV": 5.54}, "structure": {"cell": {"a": 6.166, "b": 6.324, "c": 7.764, "alpha": 74.98, "beta": 65.69, "gamma": 71.86}, "sites": [["Sr", "2i", 0.058, 0.4071, 0.2523], ["Zn", "2i", 0.4049, 0.7608, 0.23], ["O", "2i", 0.1771, 0.7861, 0.106], ["O", "2i", 0.1829, 0.8961, 0.7098], ["O", "2i", 0.247, 0.3256, 0.9091], ["O", "2i", 0.2805, 0.5144, 0.4307], ["O", "2i", 0.3341, 0.0324, 0.3393], ["H", "2i", 0.0511, 0.017, 0.7782], ["H", "2i", 0.1813, 0.1985, 0.9255], ["H", "2i", 0.236, 0.8129, 0.9682], ["H", "2i", 0.234, 0.9575, 0.5692], ["H", "2i", 0.4194, 0.3987, 0.4448], ["H", "2i", 0.49, 0.0598, 0.3182]], "relaxed_in": "r²SCAN", "starting_structure": "a calculated one from the Materials Project"}, "ground_state": {"method": "r²SCAN", "program": "dft", "energy_above_hull_meV_per_atom": 0, "magnetic_order": "none"}, "notes_on_the_results": {"notes": ["The bands are r²SCAN's, corrected by a fit to HSE06's own levels at 40 k-points. Near the edges the fit misses a point that is left out of it by about 2 meV, on average.", "The bands have a gap of 5.54 eV, against a gap of 4.21 eV in r²SCAN with spin–orbit coupling.", "Within 0.3 eV of their bottom, the conduction bands have minima at Γ (one valley).", "A null Seebeck coefficient at one doping is where the Fermi level would lie over 0.5 eV beyond the gap, which wasn't calculated."]}, "run_times": {"this_property": ["r²SCAN+SOC single point with band energies, 6 runs (26 atoms, 48 k-points): from 16 s (bands at 15 k-points) to 36 s (bands at 80 k-points) on 16 vCPUs, summing to 3.1 min.", "Gaussian-process model of a hybrid's correction to the bands, 3 runs: 1 to 2 s each on 4 vCPUs (AMD EPYC), summing to 5 s.", "HSE06+SOC single point with band energies, 2 runs (26 atoms, 18 k-points, light settings): 64 s (bands at 12 k-points) and 94 s (bands at 18 k-points) on 16 vCPUs (AMD EPYC).", "BoltzTraP2, band interpolation and Boltzmann transport (26 atoms, 12 bands, 274 irreducible k-points): 8 s on 4 vCPUs (AMD EPYC).", "BoltzTraP2, band interpolation and search for valleys (26 atoms, 12 bands, 274 irreducible k-points): 4 s on 4 vCPUs (AMD EPYC).", "Together these used 92 vCPU-minutes."]}}